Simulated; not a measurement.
{"formula": "LaMg3Pt2", "space_group": "Immm", "property": "electric field gradients and quadrupole couplings", "method": {"name": "r²SCAN", "program": "dft", "known_error": "These runs use's own PAW data, which differ from the ground state's."}, "notes": ["The gradients are for atoms at rest. Vzz is the tensor's principal value of largest size. A coupling is the size of eQVzz/h, for the isotope's tabulated quadrupole moment Q (Stone, IAEA, INDC(NDS)-0833, 2021). A site's number counts its element's sites in the structure's order.", "Spin–orbit coupling is left out, which can move the gradients at and beside Pt. In our tests it moved some heavy elements' by next to nothing, and Bi's in Bi₂Se₃ by over half."], "caution": "Some of these results are doubtful; see the notes after them.", "structure": {"cell": {"a": 4.05, "b": 9.25, "c": 13.853}, "sites": [["La", "4i", 0, 0, 0.1339], ["Mg", "4g", 0, 0.345, 0], ["Mg", "8l", 0, 0.1859, 0.3383], ["Pt", "4h", 0, 0.3456, 0.5], ["Pt", "4j", 0.5, 0, 0.3127]], "relaxed_in": "r²SCAN", "starting_structure": "a calculated one from the Alexandria database"}, "values": {"sites": {"La": {"Vzz_1e21_V_per_m2": 9.47, "asymmetry": 0.21, "isotope": "139La", "quadrupole_coupling_size_MHz": 47.2, "highest_NQR_line_MHz": 10.1}, "Mg1": {"Vzz_1e21_V_per_m2": -0.28, "asymmetry": 0.63, "isotope": "25Mg", "quadrupole_coupling_size_MHz": 1.33, "highest_NQR_line_MHz": 0.373}, "Mg2": {"Vzz_1e21_V_per_m2": 1.44, "asymmetry": 0.43, "isotope": "25Mg", "quadrupole_coupling_size_MHz": 6.93, "highest_NQR_line_MHz": 2.01}, "Pt1": {"Vzz_1e21_V_per_m2": -17.6, "asymmetry": 0.32, "Vzz_axis": "along b (towards a neighbouring Pt)"}, "Pt2": {"Vzz_1e21_V_per_m2": -9.0, "asymmetry": 0.44, "Vzz_axis": "along b"}}}, "ground_state": {"method": "r²SCAN", "program": "dft", "energy_above_hull_meV_per_atom": 88, "magnetic_order": "none"}, "notes_on_the_results": {"notes": ["At Pt2, a coarser mesh of k-points changes the gradient by 7%.", "By Löwdin's projections in the DFT code, Pt1's d orbitals hold 9.29 electrons, and dxy + dx²−y² − (dxz + dyz)/2 − dz² is −0.04, with z along the axis of Vzz; Pt2's d orbitals hold 9.40 electrons, and dxy + dx²−y² − (dxz + dyz)/2 − dz² is −0.03, with z along the axis of Vzz. These counts move charge from anions to cations, so they compare only between sites with like neighbours, and to about 0.03 electron. A positive imbalance makes Vzz more positive, but uneven p orbitals, which aren't counted, often outweigh it.", "The gradient at Pt1 and Pt2 is what is left of large parts that cancel.", "At La, Mg1 and Mg2, a coarser mesh of k-points may change the gradient by up to a quarter, or by 0.04 × 10²¹ V/m² where it is small.", "We haven't compared a gradient at Pt1 and Pt2 with measurement, so the known error doesn't cover it."]}, "run_times": {"this_property": ["r²SCAN single point with electric field gradients (12 atoms, 864 k-points): 2.4 min on 4 vCPUs (Intel Xeon).", "r²SCAN single point with electric field gradients on a coarser k-mesh as a check (12 atoms, 400 k-points): 31 s on 4 vCPUs (Intel Xeon).", "r²SCAN single point (12 atoms, 400 k-points): 28 s on 16 vCPUs (Intel Xeon).", "Together these used 19 vCPU-minutes."]}}